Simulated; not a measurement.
{"formula": "Cu2ZnSnS4", "space_group": "I-42m", "property": "point defect", "of": {"defect": "Zn on Sn's site"}, "method": {"name": "HSE06 supercell at one k-point, with the atoms held where r²SCAN left them after a search in PBEsol, and corrected for its size", "program": "VASP 6.6.1, with our DFT code for the band gap and the permittivities, our DFT code for the step to the valence-band top, and pydefect 0.10.1 for the correction", "known_error": "This sort of defect wasn't checked systematically, but donors' levels deeper than 0.1 eV were 0.3 eV from measured ones on average, and anion vacancies' 0.5 eV. Any check of this hybrid's levels against measurement, here or in the notes, used r²SCAN's step from the supercell's highest filled level to the valence-band top. None was repeated with the hybrid's own step, which is used here. That step is calculated in our DFT code, and is taken to be the same in VASP."}, "notes": ["Each charge's spin was chosen in PBEsol, at a k-point that splits degenerate levels, so a higher one may be the true one. Only the nearest neighbours are listed, so longer bonds may be left out.", "The remaining notes are on the crystal's structure and ground state.", "r²SCAN puts Cu's and Ag's filled d levels too high, so such a compound's gap is typically 0.6 to 1.1 eV too narrow, and can close."], "caution": "Some of these results are doubtful; see the notes after them.", "values": {"host_band_gap_eV": 1.16, "stable_charges": [0, -1, -2], "further_charges_may_be_stable": true, "transition_levels": [{"charges": "0/-1", "above_valence_band_eV": null, "below_conduction_band_eV": null}, {"charges": "-1/-2", "above_valence_band_eV": 0.56, "below_conduction_band_eV": 0.6}]}, "structure": {"cell": {"a": 5.404, "c": 10.855}, "sites": [["Cu", "4d", 0, 0.5, 0.25], ["Zn", "2a", 0, 0, 0], ["Sn", "2b", 0, 0, 0.5], ["S", "8i", 0.2424, 0.2424, 0.1328]], "relaxed_in": "r²SCAN", "starting_structure": "a calculated one from the Materials Project"}, "ground_state": {"method": "r²SCAN", "program": "our DFT code", "energy_above_hull_meV_per_atom": 5, "magnetic_order": "none"}, "notes_on_the_results": {"notes": ["Charges from 0 to −2 were calculated, in a supercell of 48 atoms whose images lie 10.1 Å apart. There, at one mean-value k-point, away from Γ, VASP relaxed seven defect structures with PBEsol, and then, with r²SCAN, the best at each charge that the defect held. A relaxation stops, often at its first step in the second functional, once it is predicted to gain under 4 meV more in the first or 8 meV in the second, and that gain is counted. One that runs out of steps may have up to 50 meV left. The size correction (after Kumagai and Oba) uses a static permittivity of 10.5 to 11.2 by axis, from our DFT code's perturbation theory with r²SCAN. That functional gives this crystal a direct gap of only 0.33 eV, so the permittivity is a rough one, from a coarse k-mesh that avoids the points of high symmetry.", "VASP then ran HSE06 on three of the defect's structures and on the perfect cell, with the atoms held. Those are the states that were stable in r²SCAN or might become so, and the hybrid hasn't tested any other charge. The valence-band top is the perfect cell's highest level, moved by HSE06's own step from its k-point to the true top, and the gap of 1.2 eV is HSE06's by our DFT code. These values leave out spin–orbit coupling, which hardly changes the ground state's gap. The step from the perfect cell's highest filled level to the valence-band top is 0.37 eV, by two HSE06 runs in our DFT code on r²SCAN's structures: the perfect supercell at its one k-point, and the crystal's own cell on a k-mesh. Having only one k-point shifts that level, usually downwards through the exact exchange, and counting the step from it cancels that error.", "A carrier is widely spread in the hybrid. In so small a cell its exchange with itself and the size correction then make its level too deep, so that isn't settled. In our tests such acceptors came out 0.15 to 0.35 eV deeper than measured.", "As the Fermi level rises through the gap, the defect's charge goes from 0 to −1, then −2. (0/−1) isn't settled, and came out 0.17 eV above the valence-band top and 0.99 eV below the conduction-band bottom. (−1/−2) lies 0.56 eV above the valence-band top and 0.60 eV below the conduction-band bottom. No positive state was found to be stable in the gap.", "Counting from the valence-band top, the study from r²SCAN's energies, in the same gap, has (0/−1) not settled; (−1/−2) at 1.00 eV. Not all of that study's levels are settled.", "At a charge of −2, it has 4 S at 2.35 Å, where Sn had 4 S at 2.44 Å. At a charge of −1, with one unpaired electron and 66% of the atoms' spin on four Cu and two S, it has 4 S at 2.35 Å, where Sn had 4 S at 2.44 Å. At a charge of 0, with two unpaired electrons and 61% of the atoms' spin on six Cu and two S, it has 4 S at 2.35 Å, where Sn had 4 S at 2.44 Å.", "At a charge of 0 a carrier has a wide orbital, which in so small a cell gains up to 0.14 eV too much by exchange with itself, so it may be bound that much less.", "No run was made at a positive charge, since the search stops where PBEsol shows no level of the defect's own for more holes, so such a state isn't ruled out.", "Another form of this crystal is 3 meV per atom lower, so this one may be unstable to a distortion that this supercell can't hold."]}, "run_times": {"this_property": ["Our DFT code, HSE06 single point with band energies (8 atoms, 5×5×5 k-mesh, bands at 1 k-point): 46 s on 16 vCPUs (AMD EPYC).", "Our DFT code, r²SCAN single point with band energies (8 atoms, 147 k-points, bands at 4 k-points): 7 s on 4 vCPUs (AMD EPYC).", "Our DFT code, r²SCAN DFPT permittivity and Born charges with their ground state (8 atoms, 75 k-points): 5.6 min on 4 vCPUs (AMD EPYC).", "Our DFT code, r²SCAN DFPT Γ-point phonons with their ground state (8 atoms, 75 k-points): 5.6 min on 16 vCPUs (AMD EPYC).", "pydefect, finite-size charge corrections, 7 runs: 2 to 3 s each on 4 vCPUs, summing to 15 s.", "Our DFT code, HSE06 single point of the perfect supercell for the step to the valence-band top (48 atoms, 1 k-point): 19 s on 16 vCPUs (Intel Xeon).", "Our DFT code, HSE06 single point with band edges for the step to the valence-band top (8 atoms, 125 k-points): 22 s on 16 vCPUs (Intel Xeon).", "Its runs, timed or not, include those on the perfect crystal, and the semilocal search for the defect's structures."]}}